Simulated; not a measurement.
{"formula": "HfGeS3", "space_group": "Pnma", "property": "dielectric response", "method": {"name": "r²SCAN perturbation theory for the field, and r²SCAN+rVV10 finite displacements for the vibrations, at 0 K", "program": "dft", "known_error": "In our tests against measurements, in r²SCAN, electronic permittivities over 5, in transition metals' compounds, were typically 16% too high (12 crystals), and static ones under 20 in those compounds were 13% off (10, mostly measured at room temperature)."}, "notes": ["In our tests on crystals that have gaps under 1.5 eV and no Pb or Bi, the electronic permittivity was up to 40% off.", "The indices and the reflectance, at normal incidence, hold well below the gap and above the vibrations, and the polarisability is by Clausius and Mossotti's relation. A single permittivity is a mean over directions, and the single index and the reflectance follow from the mean electronic permittivity. The principal indices are listed lowest first, and the birefringence is their spread.", "Tensors have x along a and y in the plane of a and b, and a Born tensor is that of the atom at its site's listed position, with a row for each direction of the field. An element's sites are numbered in the structure's order.", "The listed frequencies are harmonic, at Γ and transverse, with each degenerate set given once. Stability away from Γ wasn't calculated.", "The values leave out spin–orbit coupling.", "The remaining notes are on the crystal's structure and ground state.", "The gap in r²SCAN+rVV10 is typically 20 to 30% too narrow, by our tests."], "caution": "Some of these results are doubtful; see the notes after them.", "values": {"static_permittivity": 15.7, "electronic_permittivity": 7.2, "ionic_permittivity": 8.52, "refractive_index": 2.68, "principal_refractive_indices": [2.469, 2.639, 2.921], "birefringence": 0.452, "reflectance_below_the_gap": 0.209, "electronic_polarisability_Å3_per_formula_unit": 18.5, "static_permittivity_tensor": [[11.3, 0, 0], [0, 25.5, 0], [0, 0, 10.3]], "electronic_permittivity_tensor": [[6.97, 0, 0], [0, 8.53, 0], [0, 0, 6.1]], "born_charges_e": [{"site": "Hf", "mean": 4.6, "tensor": [[4.74, 0, 1.14], [0, 6.5, 0], [1.3, 0, 2.56]]}, {"site": "Ge", "mean": 2.09, "tensor": [[1.41, 0, -0.11], [0, 2.72, 0], [-0.24, 0, 2.15]]}, {"site": "S1", "mean": -2.58, "tensor": [[-2.51, 0, -0.28], [0, -3.24, 0], [-0.61, 0, -1.97]]}, {"site": "S2", "mean": -2.26, "tensor": [[-2.07, 0, -0.28], [0, -3.35, 0], [0.47, 0, -1.36]]}, {"site": "S3", "mean": -1.86, "tensor": [[-1.57, 0, -0.73], [0, -2.62, 0], [-0.23, 0, -1.38]]}], "infrared_active_frequencies_cm-1": [28, 39, 52, 57, 78, 136, 137, 182, 223, 226, 230, 253, 256, 262, 286, 301, 304, 305, 320, 332, 339, 345], "permittivity_that_each_adds": [0.01, 0.02, 0.61, 0.12, 0.72, 0.04, 0.0, 4.57, 0.28, 0.44, 0.31, 0.14, 0.06, 0.94, 0.02, 0.05, 0.07, 0.02, 0.08, 0.01, 0.0, 0.0], "other_optical_frequencies_cm-1": [28, 43, 45, 57, 59, 60, 60, 78, 82, 82, 85, 95, 146, 151, 182, 205, 205, 230, 231, 232, 237, 247, 255, 264, 265, 266, 268, 287, 289, 303, 323, 326, 327, 342, 345], "highest_polar_longitudinal_frequency_cm-1": 346}, "structure": {"cell": {"a": 9.286, "b": 3.609, "c": 13.719}, "sites": [["Hf", "4c", 0.1568, 0.25, 0.05], ["Ge", "4c", 0.0659, 0.25, 0.659], ["S", "4c", 0.0151, 0.25, 0.8905], ["S", "4c", 0.171, 0.25, 0.4938], ["S", "4c", 0.2779, 0.25, 0.2139]], "relaxed_in": "r²SCAN+rVV10", "starting_structure": "a calculated one from the Alexandria database"}, "ground_state": {"method": "r²SCAN+rVV10", "program": "dft", "energy_above_hull_meV_per_atom": 5, "magnetic_order": "none"}, "notes_on_the_results": {"notes": ["The least direct gap is only 1.28 eV in r²SCAN+rVV10, whose gaps are usually too narrow, so the electronic permittivity and the figures that grow with it may be too large. In our tests r²SCAN's ε∞ was 7% above measurement in GaAs, but 29% in Cu₂O, whose band edge has d states.", "Of the 8.52 that the ions add to the mean permittivity, 4.57 comes from the vibration at 182 cm⁻¹ (kinetic energy 78% S and 14% Hf), 0.94 from that at 262 cm⁻¹ (78% S and 12% Hf) and 0.72 from that at 78 cm⁻¹ (54% Ge, 35% Hf and 11% S). The lowest vibration that adds 0.1 or more is at 52 cm⁻¹ (51% Ge, 26% Hf and 23% S), and adds 0.61. The polar vibrations' mean frequency, weighted by what each adds and taken over inverse squares, is 123 cm⁻¹. That leaves out those under 52 cm⁻¹, which together add only 0.03.", "The lowest optical vibration's kinetic energy is 50% Hf, 26% S and 24% Ge, and the highest one's 95% S.", "The structure's symmetry forbids piezoelectricity."]}, "run_times": {"this_property": ["r²SCAN+rVV10 finite-difference Γ-point phonons with their ground state (20 atoms, 60 k-points): 6.4 min on 16 vCPUs (Intel Xeon).", "r²SCAN DFPT permittivity and Born charges with their ground state (20 atoms, 60 k-points, further k-points of its own for the field's response): 2.4 min on 16 vCPUs (AMD EPYC).", "Together these used 2.4 vCPU-hours."]}}